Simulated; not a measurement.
{"formula": "CaCo2Si2", "space_group": "I4/mmm", "property": "electron–phonon coupling and superconductivity", "method": {"name": "Harmonic phonons and their coupling to the electrons by linear response in r²SCAN, without spin–orbit coupling, and then the isotropic Eliashberg equations, with an assumed μ* of 0.13, the conventional value (arXiv:cond-mat/9604124), which we take at the phonons' root mean square energy", "program": "dft", "known_error": "In our tests on 39 superconductors it gave 0.3 to 5.5 times the measured transition temperature, and typically 1.3 times, on 20 its λ was typically 1.5 times the value inferred from experiment, and a few metals that hardly superconduct, or don't, got transitions of up to 12 K."}, "notes": ["The mesh of phonons stands for a supercell 12 Å wide. The electrons' smearing of 0.4 eV, with which the phonons were calculated, can hide a weak charge-density wave. For the sums over the Fermi surface, the phonons and their coupling were interpolated onto a much denser mesh.", "A transition temperature of zero means that none was found down to 0.1 K."], "caution": "Some of these results are doubtful; see the notes after them.", "structure": {"cell": {"a": 3.865, "c": 9.891}, "sites": [["Ca", "2a", 0, 0, 0], ["Co", "4d", 0, 0.5, 0.25], ["Si", "4e", 0, 0, 0.3663]], "relaxed_in": "r²SCAN", "starting_structure": "a calculated one from the Materials Project"}, "values": {"electron_phonon_coupling_lambda": 0.18, "lambda_by_the_element_that_moves": {"Ca": 0.03, "Co": 0.08, "Si": 0.07}, "three_lowest_branches_share_of_lambda_percent": 36, "most_strongly_coupled_share_of_the_zone_that_gives_half_of_lambda_percent": 42, "superconducting_temperature_K": 0.0, "superconducting_temperature_at_other_mu_star_K": {"0.10": 0, "0.16": 0}, "superconducting_temperature_anisotropic_K": 0.0, "sommerfeld_coefficient_with_phonon_enhancement_mJ_per_K2_per_mol_of_formula_units": 4.3, "states_of_both_spins_at_fermi_level_per_eV_per_atom": 0.31, "plasma_energy_eV": 4.1, "root_mean_square_fermi_speed_1e6_m_per_s": 0.56, "coupling_weighted_logarithmic_mean_phonon_energy_meV": 27, "coupling_weighted_root_mean_square_phonon_energy_meV": 32, "lambda_times_mean_square_phonon_energy_meV2": 180, "phonon_energy_below_which_half_of_lambda_lies_meV": 27, "highest_phonon_energy_meV": 51}, "ground_state": {"method": "r²SCAN", "program": "dft", "energy_above_hull_meV_per_atom": 0, "magnetic_order": "none"}, "notes_on_the_results": {"notes": ["With an eighth of the points on the mesh for the Fermi surface, λ comes out 1% lower. The full mesh's density of states is within 3% of the converged one. The phonons' own mesh wasn't refined. The phonons were calculated directly at none of the wavevectors that would double the primitive cell, so an instability there could be missed."]}, "run_times": {"this_property": ["r²SCAN single point, 2 runs (5 atoms): 3 s (147 k-points) and 12 s (1,200 k-points) on 4 vCPUs.", "r²SCAN relaxation (5 atoms, 512 k-points, 2 steps): 7 s on 4 vCPUs (Intel Xeon 6975P-C).", "r²SCAN DFPT electron–phonon coupling with its ground state, Boltzmann resistivity and Eliashberg equations (5 atoms, 9×9×9 k-mesh, 3×3×3 q-mesh, 22×22×22 fine k- and q-mesh): 13 min on 60 vCPUs (AMD EPYC).", "Together these used 13 vCPU-hours."]}}